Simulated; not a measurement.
{"formula": "Cs3Ac2NpTe6", "space_group": "C2/m", "property": "Mössbauer parameters", "of": {"nucleus": "237Np"}, "method": {"name": "r²SCAN+rVV10", "program": "dft", "known_error": "In our tests its isomer shifts missed 6 measured ones by 6 mm/s on average, of a range of 92."}, "notes": ["The parameters are for atoms at rest. They are calculated with harder PAW data than usual. Velocities are for the γ ray of 59.54 keV. The coupling is eQVzz, for the ground level's tabulated quadrupole moment Q of +3886 mb (Stone, IAEA, INDC(NDS)-0833, 2021).", "The isomer shift is against NpAl₂, from the density at the nucleus by a straight line that is fitted to the measured shifts of 6 sites. So few sites, of which only one is in a metal, make the known error itself unsure. The one of Np(VI) was missed by 16 mm/s when it was left out of the fit. We haven't compared this nucleus's calculated couplings with measured ones.", "Spin–orbit coupling is left out, which can move the gradients at and beside Np and Te. In our tests it moved some heavy elements' by next to nothing, and Bi's in Bi₂Se₃ by over half.", "The gradients are those of the magnetic state, whose order, uneven filling of the orbitals or slight distortion can give a site a gradient or an asymmetry that the structure's symmetry forbids.", "The remaining notes are on the crystal's structure and ground state.", "A partly filled 5f shell has several states in r²SCAN, and a calculation can end in one that is up to 0.1 eV per atom above the lowest, with another gap and another ranking of the magnetic orders.", "The ground state's moments on neptunium are the spins alone, without the orbital moments that spin–orbit coupling brings. The real moments on neptunium, and their order, may be quite different, or they may vanish.", "With moments on an open 5f shell, the gap in r²SCAN+rVV10 was typically one to two thirds of HSE06's in our tests, both without spin–orbit coupling, which may narrow them.", "With spin–orbit coupling a gap in r²SCAN+rVV10 is usually too narrow, so it needn't be nearer the real one than the gap without.", "r²SCAN+rVV10 can choose the wrong magnetic order, or give one to a crystal that really has none."], "caution": "The crystal's structure or ground state is in some doubt; see the notes after the results.", "structure": {"cell": {"a": 8.305, "b": 14.356, "c": 9.294, "beta": 107.25}, "sites": [["Cs", "2a", 0, 0, 0], ["Cs", "4g", 0, 0.3298, 0], ["Ac", "4h", 0, 0.1661, 0.5], ["Np", "2d", 0, 0.5, 0.5], ["Te", "4i", 0.2462, 0, 0.7026], ["Te", "8j", 0.228, 0.3395, 0.7011]], "relaxed_in": "r²SCAN+rVV10", "starting_structure": "a calculated one from the Alexandria database"}, "values": {"sites": {"Np": {"isomer_shift_mm_per_s": 26, "quadrupole_coupling_mm_per_s": null}}}, "ground_state": {"method": "r²SCAN+rVV10", "program": "dft", "energy_above_hull_meV_per_atom": 0, "magnetic_order": "ferromagnetic", "kind_of_order_is_decided_in_this_method": false}, "notes_on_the_results": {"notes": ["At Np the calculation gives a quadrupole coupling eQVzz of +6.61 mm/s, from Vzz = +3.38 along c and η = 0.76, with Vzz in 10²¹ V/m².", "No quadrupole coupling is given as a value, since the f shell may be partly filled, and this calculation can't be relied on for which of its orbitals are filled.", "No hyperfine field is given, since at Np it usually comes mostly from the 5f electrons' orbital moment, which needs spin–orbit coupling.", "The remaining notes are on the crystal's structure and ground state.", "The magnetic order is undecided, since the lowest states are too close to rank with confidence. The spins lie 8.3 Å or more apart and hardly couple, so they would be paramagnetic at all but the lowest temperatures.", "The gap depends on the order: in r²SCAN+rVV10 and on the same k-points, another state, with opposed spins and no net moment, has a gap that is 0.12 eV wider."]}, "run_times": {"this_property": ["r²SCAN+rVV10 single point with electric field gradients (12 atoms, 96 k-points, spin-polarised, 800 eV cutoff): 14 min on 16 vCPUs (Intel Xeon)."]}}